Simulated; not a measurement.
{"formula": "MgGeN2", "space_group": "Cm", "property": "phonon spectrum", "method": {"name": "harmonic phonons by finite displacements in r²SCAN", "program": "The DFT code for the forces and phonopy 4.13 for the dynamical matrices, with our own scripts for the force constants, their interpolation and the sums", "known_error": "In our tests of r²SCAN on insulators without moments, the highest optical frequency at Γ, without any longitudinal shift, was typically 1.3% from the measured one (91 crystals) and the entropy at 298 K 1.2% (62), with nine in ten within about 6 and 4%, but one soft polar mode was 30% too low. Those tests had phonopy's usual interpolation, and not this one, which hasn't been tested against measurement. It's least sure for the softest sound waves, which it can make too stiff or too soft, and so for the displacements, above all in layers, chains or molecules."}, "notes": ["The force constants are from frozen waves at 12 distinct wavevectors, on a superlattice that is at least 11 Å across.", "The LO–TO splitting is from Born charges and ε∞ found by perturbation theory with r²SCAN.", "The optical frequencies at Γ are without the shift of the longitudinal modes.", "The sums over the modes are given whether or not the crystal survives to each temperature, and leave out anharmonicity and thermal expansion.", "An instability between the calculated wavevectors could be missed, as could a weak one to a uniform strain.", "The Debye temperature is that of a Debye spectrum with the same mean frequency, and can lie far from the usual one, which rests on the sound waves.", "Wavevectors q are in the reciprocal axes of the conventional cell.", "The remaining notes are on the crystal's structure and ground state.", "The gap in r²SCAN is typically 20 to 30% too narrow, by our tests."], "values": {"has_imaginary_modes": false, "highest_frequency_cm-1": 871, "optical_frequencies_at_gamma_cm-1": [148, 172, 200, 211, 268, 272, 377, 386, 432, 488, 497, 521, 531, 573, 575, 615, 626, 649, 675, 758, 809], "highest_longitudinal_frequency_at_gamma_cm-1": 871, "frequencies_at_zone_boundary_cm-1": {"q = (0, 0, 1/2)": [98, 115, 148, 172, 179, 198, 204, 234, 327, 331, 363, 406, 487, 498, 520, 541, 576, 585, 627, 653, 680, 708, 781, 860], "q = (1, 0, 1/2)": [98, 141, 156, 171, 180, 217, 222, 245, 273, 285, 372, 404, 486, 497, 519, 563, 576, 609, 623, 628, 689, 723, 782, 845], "q = (1, 0, 0)": [105, 114, 121, 133, 164, 166, 224, 230, 278, 288, 425, 442, 488, 518, 520, 550, 575, 594, 627, 633, 658, 723, 794, 817], "q = (1/2, 1/2, 1/2)": [147, 167, 207, 228, 248, 255, 267, 275, 357, 376, 422, 448, 491, 525, 550, 568, 591, 600, 632, 638, 653, 696, 746, 787], "q = (1/2, 1/2, 0)": [165, 208, 211, 221, 264, 272, 300, 317, 324, 353, 391, 425, 482, 519, 557, 560, 602, 607, 638, 648, 658, 720, 737, 786]}, "dispersion_cm-1": {"(ζ, 0, 0)": {"ζ = 0": [0, 0, 0, 148, 172, 200, 211, 268, 272, 381, 386, 432, 488, 511, 521, 537, 575, 610, 626, 632, 670, 713, 802, 820], "ζ = 1/4*": [31, 36, 71, 146, 169, 191, 217, 246, 274, 378, 396, 429, 489, 512, 521, 539, 575, 608, 627, 631, 668, 715, 801, 821], "ζ = 1/2*": [60, 70, 136, 139, 162, 179, 215, 225, 263, 363, 410, 430, 488, 513, 522, 545, 575, 603, 628, 631, 664, 718, 798, 820], "ζ = 3/4*": [86, 100, 128, 148, 169, 169, 211, 229, 255, 327, 421, 439, 488, 516, 521, 549, 575, 597, 627, 632, 660, 721, 795, 818], "ζ = 1": [105, 114, 121, 133, 164, 166, 224, 230, 278, 288, 425, 442, 488, 518, 520, 550, 575, 594, 627, 633, 658, 723, 794, 817]}, "(0, ζ, 0)": {"ζ = 0": [0, 0, 0, 148, 172, 203, 211, 267, 272, 377, 386, 432, 497, 499, 531, 558, 573, 598, 615, 649, 675, 758, 761, 809], "ζ = 1/4*": [79, 138, 193, 206, 232, 243, 258, 310, 318, 358, 370, 407, 483, 522, 538, 559, 582, 598, 644, 651, 666, 744, 751, 797], "ζ = 1/2*": [153, 201, 204, 247, 253, 294, 297, 305, 324, 355, 389, 424, 484, 519, 556, 562, 594, 617, 635, 644, 661, 719, 737, 786], "ζ = 3/4*": [158, 161, 190, 204, 215, 231, 264, 284, 292, 321, 391, 410, 493, 517, 539, 578, 590, 612, 614, 650, 666, 726, 768, 802], "ζ = 1": [105, 114, 121, 133, 164, 166, 224, 230, 278, 288, 425, 442, 488, 518, 520, 550, 575, 594, 627, 633, 658, 723, 794, 817]}, "(0, 0, ζ)": {"ζ = 0": [0, 0, 0, 148, 172, 200, 211, 268, 272, 377, 394, 433, 488, 497, 521, 540, 575, 579, 626, 649, 674, 701, 774, 861], "ζ = 1/8*": [32, 35, 58, 149, 181, 198, 211, 243, 294, 370, 390, 430, 488, 497, 521, 540, 575, 580, 626, 650, 675, 702, 775, 861], "ζ = 1/4*": [62, 69, 113, 152, 196, 201, 210, 217, 315, 353, 380, 422, 488, 497, 521, 540, 575, 582, 627, 651, 677, 705, 778, 860], "ζ = 3/8*": [87, 99, 151, 158, 187, 196, 207, 226, 328, 336, 368, 411, 487, 498, 520, 541, 576, 584, 627, 652, 679, 707, 780, 860], "ζ = 1/2": [98, 115, 148, 172, 179, 198, 204, 234, 327, 331, 363, 406, 487, 498, 520, 541, 576, 585, 627, 653, 680, 708, 781, 860]}}, "density_of_states": {"bin_width_cm-1": 50, "percent_of_modes": [0, 1, 4, 9, 11, 8, 5, 6, 5, 4, 7, 11, 10, 5, 5, 5, 2, 0]}, "mean_frequency_cm-1": 443, "mean_frequency_by_element_cm-1": {"Mg": 349, "Ge": 270, "N": 576}, "debye_temperature_of_the_mean_frequency_K": 849, "widest_gap_cm-1": 33, "branch_groups": [{"branches": 12, "range_cm-1": [0, 448], "kinetic_energy_percent": {"Ge": 45, "Mg": 41, "N": 14}}, {"branches": 12, "range_cm-1": [481, 871], "kinetic_energy_percent": {"N": 86}}], "zero_point_energy_meV_per_atom": 82.3, "vibrational_free_energy_meV_per_atom": {"50 K": 82, "100 K": 82, "200 K": 76, "298 K": 65, "600 K": -3, "1000 K": -147}, "vibrational_entropy_J_per_K_mol_atoms": {"50 K": 0.4, "100 K": 2.4, "200 K": 8.3, "298 K": 14.2, "600 K": 28.2, "1000 K": 40.1}, "isochoric_heat_capacity_J_per_K_mol_atoms": {"50 K": 1.3, "100 K": 5.1, "200 K": 12.3, "298 K": 17.0, "600 K": 22.4, "1000 K": 24.0}, "isochoric_specific_heat_at_298_K_J_per_g_K": 0.545, "mean_on_site_force_constant_N_per_m": {"Mg": 199, "Ge": 417, "N": 297}, "rms_displacement_along_one_axis_at_298_K_Å": {"Mg": 0.07, "Ge": 0.056, "N": 0.066}, "rms_displacement_along_one_axis_at_0_K_Å": {"Mg": 0.049, "Ge": 0.033, "N": 0.05}, "rms_displacement_by_axis_at_298_K_Å": {"Mg": {"a": 0.072, "b": 0.071, "c": 0.067}, "Ge": {"a": 0.056, "b": 0.057, "c": 0.057}, "N": {"a": 0.067, "b": 0.067, "c": 0.065}}}, "structure": {"cell": {"a": 10.547, "b": 3.149, "c": 5.738, "beta": 98.56}, "sites": [["Mg", "2a", 0, 0, 0], ["Mg", "2a", 0.2491, 0, 0.7536], ["Ge", "2a", 0.4955, 0, 0.5144], ["Ge", "2a", 0.7463, 0, 0.2661], ["N", "2a", 0.2004, 0, 0.0944], ["N", "2a", 0.4428, 0, 0.7956], ["N", "2a", 0.6728, 0, 0.5405], ["N", "2a", 0.9296, 0, 0.3325]], "relaxed_in": "r²SCAN", "starting_structure": "a calculated one from the Alexandria database"}, "ground_state": {"method": "r²SCAN", "program": "dft", "energy_above_hull_meV_per_atom": 99, "magnetic_order": "none"}, "notes_on_the_results": {"notes": ["For the interpolation, each force constant, apart from the dipoles' part, which is summed by Ewald's method, is shared among its pair's periodic images, with weights that fall as the seventh power of their distance, and the shares are then adjusted to meet Born and Huang's conditions of rotational invariance and zero stress. That leaves the modes at the superlattice's own wavevectors as they were calculated.", "The zone's boundary is listed only where a wave doubles the cell. The softest mode there has 77% of its kinetic energy on Ge and 17% on N, and moves the atoms mostly along b. Ge moves furthest.", "The dispersion's lines are in the reciprocal axes of the conventional cell, and run from Γ up to the wave that doubles the primitive cell. A point with * is interpolated, which is least sure for the lowest branches, and can make a real mode imaginary, or an imaginary one real. At ζ = 0 the longitudinal modes have their shift for that direction.", "The remaining notes are on the crystal's structure and ground state.", "The crystal lies 99 meV per atom above another structure of this formula, one from the Materials Project in space group Pna2_1."]}, "run_times": {"this_property": ["r²SCAN single point, 33 runs (8 atoms, 288 k-points): 15 to 26 s each on 4 vCPUs (AMD EPYC), summing to 11 min.", "r²SCAN single point, 206 runs: from 9 s (16 atoms, 144 k-points) to 1.7 min (48 atoms, 48 k-points) on 16 vCPUs, summing to 74 min.", "r²SCAN DFPT permittivity and Born charges with their ground state (8 atoms, 160 k-points, further k-points of its own for the field's response): 24 s on 16 vCPUs (AMD EPYC).", "phonopy, phonon spectrum and thermal properties from given force constants (8 atoms): 4 s on 4 vCPUs (AMD EPYC).", "phonopy, phonon spectrum and thermal properties from given force constants (8 atoms): 27 s on 1 vCPU (Intel Xeon).", "phonopy, phonon density of states from given force constants (8 atoms): 12 s on 1 vCPU (Intel Xeon).", "phonopy, phonon dispersion from given force constants (8 atoms): 1 s on 1 vCPU (Intel Xeon).", "Together these used 21 vCPU-hours."]}}